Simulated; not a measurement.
{"title": "HCl breaking the last Si–O back bond of (*O)SiF₃, on α-quartz SiO₂(0001) with 9.7 F per nm² (after 1 HF)", "sort": "cleavage of the last back bond", "process": "chemical etching, by neutral molecules or atoms in a vacuum, with no ions, light or solvent", "equation": "(*O)SiF₃ + HCl(g) → *OH + SiClF₃(g)", "notation": "A star marks an atom that is bound to the rest of the solid, a dot a dangling bond, and (g) one molecule or atom in the gas.", "surface": "α-quartz SiO₂(0001) with 9.7 F per nm². The surface had already been through (*O)₂SiF₂ + HF(g) → (*O)SiF₃ + *OH. Each earlier step gave the lowest such product that a search found, whatever its barrier.", "molecules": ["HCl, hydrogen chloride"], "series": [{"series": "A molecule breaks one of a surface atom's bonds (the proton's relay: none; the surface: α-quartz SiO₂(0001) with 9.7 F per nm²; the site: 1; the bond: to *O (a back bond); the atom's end groups: F₃; the atom's bonds to the solid: 1; the earlier steps: 1 × HF)", "what_changes": "the etchant", "here": "HCl"}, {"series": "A molecule breaks one of a surface atom's bonds (the etchant: HCl; the proton's relay: none; the atom's end groups: F₃; the atom's bonds to the solid: 1; the earlier steps: 1 × HF; the kind of bond: one to the solid)", "what_changes": "the surface and its site", "here": "α-quartz SiO₂(0001) with 9.7 F per nm²; site 1; (*O)SiF₃; bond to *O (a back bond)"}, {"series": "A molecule breaks one of a surface atom's bonds (the etchant: HCl; the proton's relay: none; the surface: α-quartz SiO₂(0001) with 9.7 F per nm²; the site: 1; the atom's end groups at first: F₂; the kind of bond: one to the solid; the earlier steps' gas: HF)", "what_changes": "the number of earlier steps on that atom", "here": "1, (*O)SiF₃, bond to *O (a back bond)"}], "method": {"slab": "The slab was cut from the bulk crystal, with five planes of Si. Its lowest layers are held at the bulk's places, and their cut bonds are capped with OH. Its top was annealed with the learned potential PET-MAD-S 1.6, and r²SCAN+rVV10 then chose among several forms. For this record DFT relaxed all but the 56 held atoms of the slab's 135 (Si₃₅H₁₅O₇₀F₁₅), in a periodic cell of 12.88 by 12.88 Å at 120° (1.44 nm²) that is 25 Å high. The cell's sides and the held atoms' places were set beforehand, with our DFT code, another plane-wave PAW code.", "dft": "Plane-wave PAW DFT in VASP 6.6.1, with a cutoff of 500 eV, the Γ point alone, Gaussian smearing of 0.01 eV and a dipole correction. Each gas is one molecule in a box, at the same cutoff. The PAW datasets are VASP's Cl_h, F_GW_new, H_GW, O_GW_new and Si, whose projectors are applied in real space on slabs. Structures were converged on r²SCAN+rVV10's own forces, to 0.03 eV/Å unless a doubt says otherwise, by our optimiser, in which a learned potential only chooses the next point. Each energy is then a single point from a fresh start, with its total moment held at a whole number. Where a closed shell on a slab had orbitals that polarise easily, or a narrow gap, a start with opposed moments was tried too, and a triplet if that won, if the gap was narrow or, in r²SCAN+rVV10, if one atom had filled and empty levels close together. A molecule with a small gap was tried at other total moments. Other methods began from r²SCAN+rVV10's moments, and on a slab kept an open shell's total. The lowest state is given, and that search can miss a lower one. The values in HSE06-D3(BJ), rev-vdW-DF2 and RPBE are such single points on r²SCAN+rVV10's structures, and not those methods' own minima or saddles. RPBE has no dispersion term, so can put a state that dispersion binds, as it does a large adsorbed molecule, far too high. Short launches in RPBE start each run, seed its spins, and print the charges of r²SCAN+rVV10's orbitals, which they then hold still. Their energies and forces, of which VASP can warn, aren't used. HSE06's exact exchange is on VASP's coarser grid (PRECFOCK = Fast), which by an estimate puts about 1% of such cases off by 0.02 to 0.05 eV, or over 10% of a small value.", "search": "Paths were searched with the potential PET-MAD (PET-MAD-S 1.6, learned from r²SCAN without spin), with D3(BJ) added. From 1 choice of reacting atoms it relaxed 109 poses with the bonds half made, tried to climb from 2 of them to saddles, and drove the bonds from 10 other starts, and found 11 paths, repeats included. 2 of the lowest paths were then tried in DFT. The record gives one that runs downhill from the gas if there is one, and otherwise the lowest, preferring those without side reactions. Each saddle has a negative curvature in DFT, and was followed down on both sides. A lower path, or another reaction altogether, may exist. Any barrier between the gas and the path's start wasn't searched for in DFT. Beside those counts, a second search from 21 new starts, with another learned potential, offered DFT no further path. The lowest product was also sought by a second search, from new starts.", "clusters": "A value “on a cluster” is the slab's in HSE06-D3(BJ), plus the named method's less HSE06-D3(BJ)'s on H4ClF3OSi2, which is cut from each structure around the reacting atoms, with H on its 3 cut bonds. A gas is its own cluster. Those runs are PySCF's, all-electron and scalar-relativistic (X2C), with density fitting and no counterpoise correction. The functionals are in x2c-TZVPPall with added diffuse functions, and the VV10 and rVV10 terms are evaluated on densities that were converged without them. CCSD(T) is on restricted Hartree–Fock orbitals in x2c-TZVPPall, with a frozen core, and without the empty natural orbitals that MP2 and HSE06 hardly fill. MP2 adds those orbitals and the step to x2c-QZVPPall with diffuse functions, without extrapolating. Whatever the cluster leaves out, such as most of a molecule's binding by dispersion, stays the hybrid's. As a test of the cut, the change from r²SCAN+rVV10 to HSE06-D3(BJ) in the barrier differs by 0.07 eV between cluster and slab, or 4% of that value. In six steps of deposition, ωB97M-V's values on a cluster lay a mean 0.07 eV (6%) from its values on the whole slab in our DFT code, mostly binding more, and 0.19 eV (25%) for one adsorption.", "zero_point_terms": "They are harmonic, from the vibrations of 8 atoms at and around the reacting bonds, with all the others held. DFT's are from central differences of 0.03 Å, which soften the turning of an X–H, so that a free H₂'s or HF's reads up to about 200i cm⁻¹. "}, "known_errors": ["Where 17 saddles from the same search were set against experiments, mostly for small molecules on silicon and metals, r²SCAN+rVV10's energy from the gas was off by 0.38 eV on average (70% of their mean size), and too low in 16. Against seven measured activation energies of eliminations from silanes, halodisilanes and germanes in the gas, r²SCAN+rVV10 with zero-point terms was off by 0.18 eV on average (8%), and missed our mark on the changes between like reactions (0.28 eV off, or about 100% of their mean size). On those molecules ωB97M-V (7%) and CCSD(T) (5%) met our marks. The highest step of one atom's removal didn't predict the measured activation energies of eight whole etches of Si and SiO₂, and missed our mark. Three of those, all by halogens or their atoms, had a stage for which no path to a stable product was found, and the other five were off by 0.8 eV on average (about 80%). These checks, and any counts of repeated searches, are from calculations in our DFT code, another code. The quickest 26 of 28 steps that were searched afresh in both codes had the same sort of outcome, though in one a search found only a part of the path. Their r²SCAN+rVV10 barriers and other energies differed by a mean 0.018 eV (under 2%), and by at most 0.05 eV but for two reaction energies (0.13 and 0.28 eV), whose searches probably found different products. The other 2 weren't compared.", "In a random 44 steps with a whole barrier, a harder search from another seed moved that by a mean 0.04 eV (3%), and lowered no highest saddle by over 0.05 eV, but in two it found only a barrier 0.3 or 0.5 eV (5 or 48%) higher. Of eight with a partial or stray path, it lowered one by 1.05 eV (75% of those barriers' mean). Of 11 with no barrier, it gave a saddle in one. ", "Energies are electronic ones, extrapolated to no smearing, with no zero-point, thermal or entropy terms and no spin–orbit coupling. They hold for this slab and coverage, and the slab's size wasn't varied for this case.", "A surface that earlier steps prepared may not be in its lowest form. "], "doubts": ["Some of these results are doubtful; see the notes after them."], "reacting_bonds": {"mechanism_searched": "The reacting Si atom gains Cl, and the O atom from which it parts gains H.", "site_and_mechanism": "directly", "bonds_to_form": ["Si85–Cl136", "O78–H137"], "bonds_to_break": ["Cl136–H137", "Si85–O78"]}, "outcome": "One saddle was found on the path.", "values": [{"quantity": "barrier", "definition": "The energy of the saddle less that of the adsorbed complex. The path itself starts 0.65 eV above the latter, and no barrier between those two was calculated.", "eV": {"r²SCAN+rVV10": 1.54, "CCSD(T) on a cluster": 1.93, "HSE06-D3(BJ)": 1.69, "rev-vdW-DF2": 1.54, "RPBE": 2.09, "ωB97M-V on a cluster": 1.78}, "agreement": "The slab's 3 methods with dispersion span 0.15 eV, or 10% of r²SCAN+rVV10's value.", "zero_point_term_to_add_eV": {"r²SCAN+rVV10": -0.02}}, {"quantity": "saddle's energy from the gas", "definition": "The energy of the saddle less that of the reactants apart. It's negative where the saddle lies below the gas's level.", "eV": {"r²SCAN+rVV10": 1.32, "CCSD(T) on a cluster": 1.73, "HSE06-D3(BJ)": 1.48, "rev-vdW-DF2": 1.36, "RPBE": 2.17, "ωB97M-V on a cluster": 1.58}, "agreement": "The slab's 3 methods with dispersion agree on the sign, and span 0.16 eV, or 12% of r²SCAN+rVV10's value. RPBE, without dispersion, has the same sign as r²SCAN+rVV10.", "zero_point_term_to_add_eV": {"r²SCAN+rVV10": 0.01}}, {"quantity": "reverse barrier", "definition": "The energy of the saddle less that of the path's end.", "eV": {"r²SCAN+rVV10": 1.32, "CCSD(T) on a cluster": 1.66, "HSE06-D3(BJ)": 1.53, "rev-vdW-DF2": 1.42, "RPBE": 2.21, "ωB97M-V on a cluster": 1.59}, "agreement": "The slab's 3 methods with dispersion span 0.21 eV, or 16% of r²SCAN+rVV10's value.", "zero_point_term_to_add_eV": {"r²SCAN+rVV10": -0.11}}, {"quantity": "largest rise", "definition": "Each method's own largest rise from one state to a later one, between the reactants and the products, among the states that it calculated. In r²SCAN+rVV10 it's from the adsorbed complex to the saddle.", "eV": {"r²SCAN+rVV10": 1.54, "CCSD(T) on a cluster": 1.93, "HSE06-D3(BJ)": 1.69, "rev-vdW-DF2": 1.54, "RPBE": 2.17, "ωB97M-V on a cluster": 1.78}, "agreement": "The slab's 3 methods with dispersion span 0.15 eV, or 10% of r²SCAN+rVV10's value.", "zero_point_term_to_add_eV": {"r²SCAN+rVV10": -0.02}}, {"quantity": "adsorption energy", "definition": "The energy of the adsorbed complex less that of the reactants apart. It's negative where the gas binds, before it reacts. Only places near the reacting sites were searched.", "eV": {"r²SCAN+rVV10": -0.22, "CCSD(T) on a cluster": -0.2, "HSE06-D3(BJ)": -0.21, "rev-vdW-DF2": -0.18, "RPBE": 0.08, "ωB97M-V on a cluster": -0.2}, "agreement": "The slab's 3 methods with dispersion agree on the sign, and span 0.04 eV, or 18% of r²SCAN+rVV10's value. RPBE, without dispersion, has the opposite sign to r²SCAN+rVV10.", "zero_point_term_to_add_eV": {"r²SCAN+rVV10": 0.03}}, {"quantity": "reaction energy", "definition": "The energy of the products apart less that of the reactants apart. It's negative where the step releases energy. The surface after was relaxed from this path's end, and may not be in its lowest form.", "eV": {"r²SCAN+rVV10": 0.46, "CCSD(T) on a cluster": 0.48, "HSE06-D3(BJ)": 0.38, "rev-vdW-DF2": 0.3, "RPBE": -0.25, "ωB97M-V on a cluster": 0.42}, "agreement": "The slab's 3 methods with dispersion agree on the sign, and span 0.16 eV, or 35% of r²SCAN+rVV10's value. RPBE, without dispersion, has the opposite sign to r²SCAN+rVV10.", "zero_point_term_to_add_eV": {"r²SCAN+rVV10": 0.1}}, {"quantity": "reaction energy before anything leaves", "definition": "The energy of the path's end less that of the reactants apart.", "eV": {"r²SCAN+rVV10": 0.0, "CCSD(T) on a cluster": 0.07, "HSE06-D3(BJ)": -0.04, "rev-vdW-DF2": -0.06, "RPBE": -0.05, "ωB97M-V on a cluster": -0.01}, "agreement": "The slab's 3 methods with dispersion span 0.06 eV.", "zero_point_term_to_add_eV": {"r²SCAN+rVV10": 0.12}}, {"quantity": "desorption energy of what leaves", "definition": "The energy of the products apart less that of the path's end. It includes the surface's relaxation afterwards, and no barrier to it was searched for.", "eV": {"r²SCAN+rVV10": 0.46, "CCSD(T) on a cluster": 0.42, "HSE06-D3(BJ)": 0.43, "rev-vdW-DF2": 0.36, "RPBE": -0.21, "ωB97M-V on a cluster": 0.43}, "agreement": "The slab's 3 methods with dispersion agree on the sign, and span 0.10 eV, or 22% of r²SCAN+rVV10's value. RPBE, without dispersion, has the opposite sign to r²SCAN+rVV10.", "zero_point_term_to_add_eV": {"r²SCAN+rVV10": -0.02}}], "rate_constants": {"about": "log₁₀ of rates in s⁻¹ over one saddle at one site, by harmonic transition-state theory. Each takes its method's energies, and r²SCAN+rVV10's quantum vibrations of the atoms that the zero-point terms cover, with those under 50 cm⁻¹ raised to that. The spread is that of the methods with dispersion. It isn't the whole error, since tunnelling, other paths, anharmonic motion and the other atoms' entropy are left out. None is given where a barrier is too low for the theory, or from a molecule that the method binds by under 3kT. They haven't been checked against measurements, and aren't rates of growth or etching.", "tables": [{"of": "From the gas over the saddle. It's for a free site and an ideal gas at 1 Torr, and holds while adsorbed molecules mostly desorb again. None is given where they would mostly fill the site.", "rates": [{"celsius": 25, "log10_per_second": {"r²SCAN+rVV10": -20.6, "CCSD(T) on a cluster": -27.4, "HSE06-D3(BJ)": -23.3, "rev-vdW-DF2": -21.2, "RPBE": -34.9, "ωB97M-V on a cluster": -24.9}, "spread_in_decades": 6.8}, {"celsius": 250, "log10_per_second": {"r²SCAN+rVV10": -11.0, "CCSD(T) on a cluster": -14.9, "HSE06-D3(BJ)": -12.6, "rev-vdW-DF2": -11.4, "RPBE": -19.2, "ωB97M-V on a cluster": -13.5}, "spread_in_decades": 3.9}, {"celsius": 600, "log10_per_second": {"r²SCAN+rVV10": -5.8, "CCSD(T) on a cluster": -8.2, "HSE06-D3(BJ)": -6.8, "rev-vdW-DF2": -6.0, "RPBE": -10.7, "ωB97M-V on a cluster": -7.3}, "spread_in_decades": 2.4}]}, {"of": "From the adsorbed complex over the saddle. The molecule can desorb instead, so this doesn't rank gases by how readily they react.", "rates": [{"celsius": 25, "log10_per_second": {"r²SCAN+rVV10": -15.0, "CCSD(T) on a cluster": -21.4, "HSE06-D3(BJ)": -17.4, "rev-vdW-DF2": -14.8, "RPBE": null, "ωB97M-V on a cluster": -18.9}, "spread_in_decades": 6.6}, {"celsius": 250, "log10_per_second": {"r²SCAN+rVV10": -4.2, "CCSD(T) on a cluster": -7.9, "HSE06-D3(BJ)": -5.6, "rev-vdW-DF2": -4.1, "RPBE": null, "ωB97M-V on a cluster": -6.4}, "spread_in_decades": 3.8}]}, {"of": "Backwards from the path's end over the saddle. The molecule can desorb instead, so this doesn't rank gases by how readily they react.", "rates": [{"celsius": 25, "log10_per_second": {"r²SCAN+rVV10": -9.1, "CCSD(T) on a cluster": -14.8, "HSE06-D3(BJ)": -12.5, "rev-vdW-DF2": -10.7, "RPBE": null, "ωB97M-V on a cluster": -13.6}, "spread_in_decades": 5.7}, {"celsius": 250, "log10_per_second": {"r²SCAN+rVV10": -0.3, "CCSD(T) on a cluster": -3.6, "HSE06-D3(BJ)": -2.3, "rev-vdW-DF2": -1.3, "RPBE": null, "ωB97M-V on a cluster": -2.9}, "spread_in_decades": 3.3}, {"celsius": 600, "log10_per_second": {"r²SCAN+rVV10": 4.3, "CCSD(T) on a cluster": 2.3, "HSE06-D3(BJ)": 3.1, "rev-vdW-DF2": 3.8, "RPBE": null, "ωB97M-V on a cluster": 2.8}, "spread_in_decades": 2.0}]}]}, "notes": ["A separate search over sites and conformers found no product of this equation alone that lies more than 0.05 eV below this path's."], "states": {"about": "All of these are r²SCAN+rVV10's, unless a key names another method. An atom's number is its place in the cell, and a bonded neighbour is any atom within about 1.3 times the sum of the covalent radii, which at a saddle can be a mere contact. Energies count from the surface before the step, with any arriving gas far away. An imaginary wavenumber is from DFT's curvature along a direction that the optimiser's model gave, so its size is roughly a lower limit. Stiff vibrations are the harmonic ones above 1300 cm⁻¹, of the atoms around the reacting bonds alone. A slab's gap and edges are those of the whole thin slab at its k-points, surface states and underside included, so they aren't the material's own. Where a molecule has no bound empty level, its LUMO is a state of its box. The dipole is the whole cell's, and is positive where its positive end is on top. Bader's charges are from VASP's smooth valence density, in basins that critic2 found, and in tests lay up to 0.23 e from those of our DFT code (about 6% of Si's, and 10% of H's). ", "in_order": [{"state": "the surface before the step", "is": "a minimum", "lengths_Å": {"Si85–O78": 1.59}, "bonded_neighbours_Å": {"O78": "Si85 1.59, Si66 1.61", "Si85": "F133 1.56, F134 1.57, F120 1.58, O78 1.59"}, "bader_charges_e": {"O78": -1.62, "Si85": 3.29}, "gap_eV": {"r²SCAN+rVV10": 6.56, "HSE06-D3(BJ)": 7.74}, "band_edges_from_the_vacuum_eV": {"r²SCAN+rVV10": {"highest_filled": -9.24, "lowest_empty": -2.67}, "HSE06-D3(BJ)": {"highest_filled": -10.19, "lowest_empty": -2.46}}, "dipole_e_Å": -0.73, "angles_deg": {"Si85–O78–Si66": 168}}, {"state": "the arriving gas", "is": "a molecule of HCl", "lengths_Å": {"Cl136–H137": 1.28}, "stiff_vibrations_per_cm": [2979], "bonded_neighbours_Å": {"Cl136": "H137 1.28", "H137": "Cl136 1.28"}, "bader_charges_e": {"Cl136": -0.3, "H137": 0.3}, "homo_lumo_gap_eV": {"r²SCAN+rVV10": 7.79, "HSE06-D3(BJ)": 8.3}}, {"state": "the adsorbed complex", "is": "a minimum off the path, the lowest that was found with the gas whole, which may lie at another site", "energy_eV": -0.22, "lengths_Å": {"Cl136–H137": 1.28, "H137–F123": 2.07, "Cl136–Si86": 3.58}, "stiff_vibrations_per_cm": [2937], "bonded_neighbours_Å": {"Si86": "F121 1.56, F127 1.58, O79 1.60, O71 1.61", "F123": "Si88 1.57", "Cl136": "H137 1.28", "H137": "Cl136 1.28"}, "bader_charges_e": {"Si86": 3.28, "F123": -0.83, "Cl136": -0.31, "H137": 0.33, "sum over the atoms from the gas": 0.02}, "gap_eV": {"r²SCAN+rVV10": 5.74, "HSE06-D3(BJ)": 6.67}, "dipole_e_Å": -0.78}, {"state": "the path's start", "is": "a minimum", "energy_eV": 0.43, "lengths_Å": {"Si85–Cl136": 3.24, "O78–H137": 2.59, "Cl136–H137": 1.3, "Si85–O78": 1.61}}, {"state": "the saddle", "is": "a saddle", "energy_eV": 1.32, "lengths_Å": {"Si85–Cl136": 2.48, "O78–H137": 1.17, "Cl136–H137": 1.61, "Si85–O78": 1.74}, "angles_deg": {"H137–Cl136–Si85": 58, "O78–Si85–Cl136": 73, "Cl136–H137–O78": 137, "Si85–O78–H137": 91}, "imaginary_wavenumber_per_cm": 641, "stiff_vibrations_per_cm": [1647], "bonded_neighbours_Å": {"O78": "H137 1.17, Si66 1.69, Si85 1.74", "Si85": "F120 1.56, F133 1.58, F134 1.59, O78 1.74, Cl136 2.48", "Cl136": "H137 1.61, Si85 2.48", "H137": "O78 1.17, Cl136 1.61"}, "bader_charges_e": {"O78": -1.55, "Si85": 3.25, "Cl136": -0.61, "H137": 0.58}, "gap_eV": {"r²SCAN+rVV10": 5.65, "HSE06-D3(BJ)": 6.59}, "dipole_e_Å": -0.87}, {"state": "the path's end", "is": "a minimum", "energy_eV": 0.0, "lengths_Å": {"Si85–Cl136": 1.99, "O78–H137": 0.97, "Cl136–H137": 3.21, "Si85–O78": 3.21}, "stiff_vibrations_per_cm": [3544], "bonded_neighbours_Å": {"O78": "H137 0.97, Si66 1.61", "Si85": "F134 1.56, F120 1.56, F133 1.58, Cl136 1.99", "Cl136": "Si85 1.99", "H137": "O78 0.97"}, "bader_charges_e": {"O78": -1.49, "Si85": 3.21, "Cl136": -0.72, "H137": 0.69}, "gap_eV": {"r²SCAN+rVV10": 6.32, "HSE06-D3(BJ)": 7.5}, "dipole_e_Å": -0.67}, {"state": "the surface after the step", "is": "a minimum", "lengths_Å": {"O78–H137": 0.97}, "stiff_vibrations_per_cm": [3605], "bonded_neighbours_Å": {"O78": "H137 0.97, Si66 1.60", "H137": "O78 0.97"}, "bader_charges_e": {"O78": -1.49, "H137": 0.69}, "gap_eV": {"r²SCAN+rVV10": 6.25, "HSE06-D3(BJ)": 7.43}, "band_edges_from_the_vacuum_eV": {"r²SCAN+rVV10": {"highest_filled": -8.91, "lowest_empty": -2.67}, "HSE06-D3(BJ)": {"highest_filled": -9.88, "lowest_empty": -2.45}}, "dipole_e_Å": -0.72}, {"state": "the leaving gas", "is": "a molecule of SiClF₃", "lengths_Å": {"Si85–Cl136": 2.0}, "bonded_neighbours_Å": {"Si85": "F133 1.57, F120 1.57, F134 1.57, Cl136 2.00", "Cl136": "Si85 2.00"}, "bader_charges_e": {"Si85": 3.22, "Cl136": -0.74}, "homo_lumo_gap_eV": {"r²SCAN+rVV10": 8.68, "HSE06-D3(BJ)": 9.21}}]}, "structures": {"about": "Positions in Å of the reacting groups and the atoms that hold them, with the vacuum along +z. The minima and saddles are r²SCAN+rVV10's. The slab is periodic in its plane, so two bonded atoms may be printed a cell apart.", "the path's start": "Si66 -2.31 12.16 12.60; O78 -2.62 11.28 13.92; Si85 -2.91 11.38 15.50; F120 -2.06 10.37 16.33; F133 -4.45 11.12 15.74; F134 -2.55 12.79 16.08; Cl136 -3.66 8.26 15.04; H137 -4.00 9.10 14.10", "the saddle": "Si66 -2.30 12.14 12.56; O78 -2.58 11.06 13.84; Si85 -2.90 11.12 15.55; F120 -2.04 10.46 16.68; F133 -4.47 11.17 15.78; F134 -2.45 12.62 15.75; Cl136 -3.25 8.76 14.84; H137 -2.85 9.93 13.80", "the path's end": "Si66 -2.34 12.06 12.49; O78 -2.65 10.98 13.64; Si85 -3.72 10.80 16.67; F120 -4.25 10.91 18.14; F133 -4.95 11.12 15.72; F134 -2.61 11.88 16.47; Cl136 -3.08 8.95 16.29; H137 -3.38 10.37 13.43"}, "notes_on_the_results": {"doubts": ["Its highest filled level lies at its back.", "The path's start lies 0.65 eV above the adsorbed complex. No path up to it was converged, so a higher saddle may lie there."]}, "run_times": ["search for the lowest product with the learned potential PET-MAD and D3(BJ), 2 runs (135 to 137 atoms): 342 to 502 s each on 16 vCPUs (AMD EPYC).", "relaxations with the learned potential PET-MAD and D3(BJ) (135 atoms): 573 s on 8 vCPUs (AMD EPYC).", "search for the step's paths with the learned potential PET-MAD and D3(BJ) (137 atoms): 1,502 s on 16 vCPUs (AMD EPYC).", "starts for a second search with the learned potential PET-MAD and D3(BJ) (137 atoms): 781 s on 8 vCPUs (AMD EPYC).", "searches for saddles and their ends with a learned potential, and not DFT (137 atoms): 29 s on one shared H100.", "first guesses at the step's saddles with the learned potential PET-MAD and D3(BJ) (137 atoms): 716 s on 16 vCPUs (AMD EPYC).", "relaxations with a learned potential, and not DFT (132 atoms): 21 s on one shared H100.", "checks of the proposed structures with the learned potential PET-MAD and D3(BJ) (137 atoms): 29 s on 8 vCPUs (Intel Xeon).", "single points of a molecule or a capped cluster in HSE06-D3(BJ), ωB97M-V, r²SCAN+rVV10, in a triple-zeta basis, in PySCF, 7 runs (2 to 11 atoms): 6 to 56 s each on 8 vCPUs (AMD EPYC, Intel Xeon).", "CCSD(T) of a molecule or a capped cluster in a triple-zeta basis, with MP2 in a quadruple-zeta one, in PySCF, 4 runs (2 to 9 atoms): 8 to 52 s each on 8 vCPUs (AMD EPYC, Intel Xeon).", "CCSD(T) of a molecule or a capped cluster in a triple-zeta basis, with MP2 in a quadruple-zeta one, in PySCF, 3 runs (11 atoms): 155 to 210 s each on 16 vCPUs (AMD EPYC)."]}